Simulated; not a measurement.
{"formula": "Sr5Si3", "space_group": "I4/mcm", "property": "electric field gradients and quadrupole couplings", "method": {"name": "r²SCAN", "program": "dft", "known_error": "These runs use the DFT code's usual PAW data, as the ground state did."}, "notes": ["The gradients are for atoms at rest. Vzz is the tensor's principal value of largest size. A coupling is the size of eQVzz/h, for the isotope's tabulated quadrupole moment Q (Stone, IAEA, INDC(NDS)-0833, 2021). A site's number counts its element's sites in the structure's order.", "The gradients are those of the magnetic state, whose order, uneven filling of the orbitals or slight distortion can give a site a gradient or an asymmetry that the structure's symmetry forbids. Where it makes a site's atoms differ, the largest is given. An NQR line leaves out the hyperfine field of that order, which would split it."], "caution": "Some of these results are doubtful; see the notes after them.", "structure": {"cell": {"a": 8.076, "c": 15.838}, "sites": [["Sr", "4c", 0, 0, 0], ["Sr", "16l", 0.1802, 0.6802, 0.1408], ["Si", "4a", 0, 0, 0.25], ["Si", "8h", 0.3928, 0.8928, 0]], "relaxed_in": "r²SCAN", "starting_structure": "a guess, made by putting other elements into another crystal's structure, and relaxing or resizing it with learned potentials"}, "values": {"sites": {"Sr1": {"Vzz_1e21_V_per_m2": 8.92, "asymmetry": 0.0, "Vzz_axis": "along c", "isotope": "87Sr", "quadrupole_coupling_size_MHz": 65.8, "highest_NQR_line_MHz": 11.0}, "Sr2": {"Vzz_1e21_V_per_m2": 3.63, "asymmetry": 0.15, "Vzz_axis": "towards a neighbouring Si", "isotope": "87Sr", "quadrupole_coupling_size_MHz": 26.8, "highest_NQR_line_MHz": 4.45}, "Si1": {"Vzz_1e21_V_per_m2": -0.2, "asymmetry": 0.0}, "Si2": {"Vzz_1e21_V_per_m2": 2.62, "asymmetry": 0.13}}}, "ground_state": {"method": "r²SCAN", "program": "dft", "energy_above_hull_meV_per_atom": 1, "magnetic_order": "ferromagnetic", "kind_of_order_is_decided_in_this_method": false}, "notes_on_the_results": {"notes": ["At Si1 and Si2, a coarser mesh of k-points may change the gradient by up to a quarter, or by 0.04 × 10²¹ V/m² where it is small.", "The remaining notes are on the crystal's structure and ground state.", "The crystal's relaxation began in space group P4/ncc with 32 atoms in the primitive cell, and ended within 0.03 Å of the higher symmetry of space group I4/mcm.", "The magnetic order is undecided, since a rougher run with opposed spins, which are slight within the atomic spheres, ended near or below parallel spins and wasn't followed up. DFT often gives a metal weak moments that the real one lacks, so this one's may not be real."]}, "run_times": {"this_property": ["r²SCAN single point with electric field gradients (32 atoms, 100 k-points, spin-polarised): 77 s on 16 vCPUs (Intel Xeon).", "r²SCAN single point with electric field gradients on a coarser k-mesh as a check (32 atoms, 75 k-points, spin-polarised): 3.6 min on 4 vCPUs (Intel Xeon).", "Together these used 35 vCPU-minutes."]}}